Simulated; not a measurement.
{"formula": "YAgAu", "space_group": "I4mm", "property": "orbital make-up of the electronic states", "method": {"name": "r²SCAN, with Löwdin's projections of the states", "program": "our DFT code", "known_error": "In our tests on 61 crystals, our DFT code and VASP agreed within 0.05 eV on a centre and 1 point on a share nine times in ten, but another choice of orbitals often changes a share by 10 to 60% of itself, and typically moves a centre by 0.1 eV, or by 0.3 for an early metal's d and 0.7 for a metal's p."}, "notes": ["Our DFT code projects the states on free atoms' orbitals, made orthogonal by Löwdin's method, and our own script averages over energy, so counts and shares are approximate.", "A shell's centre is the mean energy of the middle 80% of its filled states, over all its element's atoms, and its marks are the means around their 10% and 90% points. Its count includes its share of the bonds, so a formally empty shell has one too.", "Energies are from the Fermi level, and states are counted down to −12 eV, or −17 for Y 4d. A shell may have gaps between its marks, so its centre is a mean and needn't be a level. Weight in a distant band can pull a mark far out, and the centre too.", "Densities of states are of both spins, and are converged to about 5%, except beside narrow peaks and in dips. Those at the Fermi level are averaged over about 0.1 eV, so beside a steep edge they take in its tail.", "The d shell of Y is wide enough to take in part of the neighbours' states, so its weight in the filled states and at the Fermi level can be too high.", "These states are calculated without spin–orbit coupling, which would split Au 5d."], "caution": "Some of these results are doubtful; see the notes after them.", "values": {"filled_shells": {"Y 4d": {"electrons_per_atom": 2.3, "centre_eV": -2.64, "lower_mark_eV": -5.9, "upper_mark_eV": -0.4}, "Ag 4d": {"electrons_per_atom": 9.8, "centre_eV": -5.22, "lower_mark_eV": -6.0, "upper_mark_eV": -4.1}, "Au 5d": {"electrons_per_atom": 9.6, "centre_eV": -4.88, "lower_mark_eV": -5.9, "upper_mark_eV": -4.0}}, "states_at_the_fermi_level_per_eV_per_atom": 0.36, "mean_states_per_eV_per_atom_in_ranges_from_the_fermi_level": {"−1.5 to 0 eV": 0.36, "−0.3 to 0 eV": 0.35, "0 to 0.3 eV": 0.36, "0 to 1.5 eV": 0.41}, "shares_at_the_fermi_level_percent": {"Y 4d": 55, "Au 5d": 3, "Ag 4d": 2, "the rest": 40}, "states_at_the_fermi_level_per_eV_per_atom_of_its_element": {"Y 4d": 0.58, "Ag 4d": 0.019, "Au 5d": 0.036}}, "structure": {"cell": {"a": 3.727, "c": 9.07}, "sites": [["Y", "2a", 0, 0, 0], ["Ag", "2a", 0, 0, 0.3262], ["Au", "2a", 0, 0, 0.6605]], "relaxed_in": "r²SCAN", "starting_structure": "a calculated one from the Open Quantum Materials Database"}, "ground_state": {"method": "r²SCAN", "program": "our DFT code", "energy_above_hull_meV_per_atom": 0, "magnetic_order": "none"}, "notes_on_the_results": {"notes": ["Within 1.5 eV of the Fermi level the density of states, per eV and atom and averaged over about 0.1 eV, is highest (0.79) at +1.30 eV. Within 1.5 eV of the Fermi level it is lowest (0.19) at +0.70 eV.", "The rest of the states lies in shells that aren't named, such as most elements' outer s, or in no orbital, as between the atoms. At the Fermi level it is so large that the named shells are a poor description. Most metals' empty p shells aren't projected on, so their neighbours' counts and shares take in part of that weight."]}, "run_times": {"this_property": ["Our DFT code, r²SCAN single point with density of states (3 atoms, 10×10×10 k-mesh, 19×19×19 k-mesh for the density of states): 42 s on 4 vCPUs (AMD EPYC)."]}}